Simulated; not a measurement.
{"formula": "Y2Cu2In", "space_group": "P4/mbm", "property": "orbital make-up of the electronic states", "method": {"name": "r²SCAN, with Löwdin's projections of the states", "program": "our DFT code", "known_error": "In our tests on 61 crystals, our DFT code and VASP agreed within 0.05 eV on a centre and 1 point on a share nine times in ten, but another choice of orbitals often changes a share by 10 to 60% of itself, and typically moves a centre by 0.1 eV, or by 0.3 for an early metal's d and 0.7 for a metal's p."}, "notes": ["Our DFT code projects the states on free atoms' orbitals, made orthogonal by Löwdin's method, and our own script averages over energy, so counts and shares are approximate.", "A shell's centre is the mean energy of the middle 80% of its filled states, over all its element's atoms, and its marks are the means around their 10% and 90% points. Its count includes its share of the bonds, so a formally empty shell has one too.", "Energies are from the Fermi level, and states are counted down to −12 eV, or −17 for Y 4d, In 5s and In 5p. A shell may have gaps between its marks, so its centre is a mean and needn't be a level. Weight in a distant band can pull a mark far out, and the centre too.", "Densities of states are of both spins, and are converged to about 5%, except beside narrow peaks and in dips. Those at the Fermi level are averaged over about 0.1 eV, so beside a steep edge they take in its tail.", "The rest of the states lies in shells that aren't named, such as most elements' outer s, or in no orbital, as between the atoms. Most metals' empty p shells aren't projected on, so their neighbours' counts and shares take in part of that weight.", "The d shell of Y is wide enough to take in part of the neighbours' states, so its weight in the filled states and at the Fermi level can be too high.", "These states are calculated without spin–orbit coupling, which would split In 5p."], "structure": {"cell": {"a": 7.503, "c": 3.744}, "sites": [["Y", "4g", 0.1739, 0.6739, 0], ["Cu", "4h", 0.381, 0.881, 0.5], ["In", "2b", 0, 0, 0.5]], "relaxed_in": "r²SCAN", "starting_structure": "a calculated one from the Materials Project"}, "values": {"filled_shells": {"Y 4d": {"electrons_per_atom": 2.2, "centre_eV": -2.07, "lower_mark_eV": -4.8, "upper_mark_eV": -0.2}, "Cu 3d": {"electrons_per_atom": 9.7, "centre_eV": -3.33, "lower_mark_eV": -3.8, "upper_mark_eV": -2.8}, "In 5s": {"electrons_per_atom": 1.2, "centre_eV": -5.75, "lower_mark_eV": -7.2, "upper_mark_eV": -2.4}, "In 5p": {"electrons_per_atom": 2.6, "centre_eV": -2.09, "lower_mark_eV": -4.8, "upper_mark_eV": -0.4}}, "states_at_the_fermi_level_per_eV_per_atom": 0.8, "mean_states_per_eV_per_atom_in_ranges_from_the_fermi_level": {"−1.5 to 0 eV": 0.56, "−0.3 to 0 eV": 0.73, "0 to 0.3 eV": 0.68, "0 to 1.5 eV": 0.6}, "shares_at_the_fermi_level_percent": {"Y 4d": 60, "In 5p": 13, "Cu 3d": 5, "In 5s": 1, "the rest": 22}, "states_at_the_fermi_level_per_eV_per_atom_of_its_element": {"Y 4d": 1.19, "Cu 3d": 0.096, "In 5s": 0.023, "In 5p": 0.53}}, "ground_state": {"method": "r²SCAN", "program": "our DFT code", "energy_above_hull_meV_per_atom": 0, "magnetic_order": "none"}, "notes_on_the_results": {"notes": ["Within 1.5 eV of the Fermi level the density of states, per eV and atom and averaged over about 0.1 eV, is highest (0.80) at +1.05 eV. It stays above half of that from −1.13 to +1.48 eV. Within 1.5 eV of the Fermi level it is lowest (0.38) at the lower end of that range."]}, "run_times": {"this_property": ["Our DFT code, r²SCAN single point with density of states (10 atoms, 250 k-points, 1,458-point k-mesh for the density of states): 18 s on 16 vCPUs (AMD EPYC)."]}}